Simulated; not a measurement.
{"formula": "Ag2AuSnS4", "space_group": "I-42m", "property": "Bader charges", "method": {"name": "r²SCAN, with Bader's analysis of the density", "program": "our DFT code", "known_error": "In our tests on over 100 crystals, our DFT code's and VASP's mean charges of an element differed by 0.01 e in the median, and by about 0.3 e at most, in perchlorates, where our DFT code's match a calculation with all the electrons."}, "notes": ["A Bader charge is not an oxidation state: in a salt it's usually smaller, and in an alloy it also counts how the atoms share the space.", "Our own script averages the atoms' charges, and gives any maximum of the density on a bond between two like atoms of a non-metal or metalloid to those atoms.", "Electrons between the atoms, as in an electride, count as an atom's unless the density has a maximum there.", "The values leave out spin–orbit coupling."], "structure": {"cell": {"a": 5.736, "c": 11.495}, "sites": [["Ag", "4d", 0, 0.5, 0.25], ["Au", "2a", 0, 0, 0], ["Sn", "2b", 0, 0, 0.5], ["S", "8i", 0.2464, 0.2464, 0.3794]], "relaxed_in": "r²SCAN", "starting_structure": "a calculated one from the Alexandria database"}, "values": {"mean_charges_e": {"Ag": 0.47, "Au": 0.27, "Sn": 1.54, "S": -0.68}, "mean_basin_volumes_Å3": {"Ag": 21.6, "Au": 24.9, "Sn": 19.1, "S": 25.5}}, "ground_state": {"method": "r²SCAN", "program": "our DFT code", "energy_above_hull_meV_per_atom": 102, "magnetic_order": "none"}, "run_times": {"this_property": ["Our DFT code, r²SCAN single point with Bader charges (8 atoms, 432 k-points): 41 s on 4 vCPUs (Intel Xeon)."]}}